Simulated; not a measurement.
{"formula": "Sc3MgZn", "space_group": "Cmcm", "property": "relaxed structure and formation energy", "method": {"name": "r²SCAN", "program": "dft", "known_error": "On alloys and other crystals with few anions or none in our tests, it missed measured formation enthalpies by 0.05 eV per atom and volumes by 1.5% on average. Its competing phases and elements may have used any of our builds. Put on one zero, their energies agreed within 0.13 meV per atom in nine of ten, but about one magnetic run in fifty ended in another state."}, "notes": ["A learned potential took the relaxation's first steps, and DFT finished it. No distortion of lower symmetry was looked for, except any that an order of spins or orbitals brings, so the crystal may be unstable against one.", "The hull is built from a list of measured and predicted phases of these elements, in the same method. Most of those were relaxed by a learned potential and then loosely by DFT, which in a few left the potential's cell as it was.", "In our tests the cohesive energies of 22 transition metals missed by 0.4 eV per atom on average, and a compound carries its elements' errors in proportion.", "The states at the Fermi level are averaged over about 0.1 eV.", "A label such as Sc1 counts that element's sites, in the structure's order.", "The formation energy is relative to hcp Sc (ferromagnetic in r²SCAN, unlike the real metal; the moments lower that metal by about 40 meV per Sc atom), hcp Mg and hcp Zn.", "Our list of phases has no other structure of this formula, so none was compared.", "r²SCAN can give a metal moments that are too large, or that the real one lacks, and can choose the wrong order."], "structure": {"cell": {"a": 4.828, "b": 18.517, "c": 4.823}, "sites": [["Sc", "4c", 0, 0.0576, 0.25], ["Sc", "4c", 0, 0.2501, 0.25], ["Sc", "4c", 0, 0.4412, 0.25], ["Mg", "4c", 0, 0.8465, 0.25], ["Zn", "4c", 0, 0.6564, 0.25]], "relaxed_in": "r²SCAN", "before_relaxation": {"source": "a calculated one from the Alexandria database", "space_group": "Cmcm", "cell": {"a": 4.748, "b": 19.164, "c": 4.744}, "sites": [["Sc", "4c", 0, 0.0576, 0.25], ["Sc", "4c", 0, 0.2495, 0.25], ["Sc", "4c", 0, 0.4395, 0.25], ["Mg", "4c", 0, 0.8456, 0.25], ["Zn", "4c", 0, 0.6587, 0.25]]}}, "values": {"formation_energy_eV_per_atom": -0.136, "energy_above_hull_meV_per_atom": 57, "cohesive_energy_eV_per_atom": 3.19, "band_gap_eV": 0.0, "states_at_fermi_level_per_eV_per_atom": 0.78, "unenhanced_sommerfeld_coefficient_mJ_per_K2_per_mol_of_atoms": 1.84, "density_g_per_cm3": 3.46, "volume_Å3_per_atom": 21.56, "magnetic_order": "ferromagnetic", "kind_of_order_is_decided_in_this_method": true, "net_moment_μB_per_formula_unit": 1.19, "dimensions_of_bonding": 3, "is_polar": false, "nearest_neighbours_Å": {"Sc–Zn": 2.97, "Sc–Mg": 2.98}, "neighbours": {"Sc1": "2 Mg at 2.99 Å, 2 Zn at 3.03 Å and 9 Sc at 3.22 to 3.57 Å", "Sc2": "4 Zn at 2.97 Å, 4 Mg at 3.00 Å and 6 Sc (4 at 3.41, 1 at 3.54 and 1 at 3.57 Å)", "Sc3": "2 Mg at 2.98 Å, 2 Zn at 3.01 Å and 9 Sc at 3.24 to 3.54 Å", "Mg": "8 Sc (2 at 2.98, 2 at 2.99 and 4 at 3.00 Å) and 4 Zn at 3.41 Å", "Zn": "8 Sc (4 at 2.97, 2 at 3.01 and 2 at 3.03 Å) and 4 Mg at 3.41 Å"}, "lowest_mixture_of_other_formulas": [{"formula": "Sc2Zn", "space_group": "Pnma", "share_of_atoms": 0.6, "formation_energy_eV_per_atom": -0.295, "structure_is_from": "OQMD"}, {"formula": "ScMg", "space_group": "Pm-3m", "share_of_atoms": 0.4, "formation_energy_eV_per_atom": -0.039, "structure_is_from": "the Materials Project"}], "energy_above_that_mixture_meV_per_atom": 57}, "run_times": {"relaxation_and_ground_state": ["The learned potential PET-MAD, first guess at the structure, which DFT may not use (10 atoms): 13 s on 4 vCPUs (AMD EPYC).", "r²SCAN single point, 7 runs: from 9 s (10 atoms, 144 k-points, light settings) to 43 s (10 atoms, 144 k-points, spin-polarised, light settings) on 4 vCPUs, summing to 3.1 min.", "r²SCAN single point, 13 runs (spin-polarised): from 16 s (20 atoms, 72 k-points, light settings) to 57 s (20 atoms, 240 k-points) on 16 vCPUs, summing to 6.2 min.", "r²SCAN relaxation, 3 runs (spin-polarised, 6 steps): from 29 s (10 atoms, 160 k-points) to 75 s (20 atoms, 100 k-points) on 16 vCPUs (AMD EPYC), summing to 2.4 min.", "r²SCAN single point, 3 runs (10 atoms, 144 k-points, spin-polarised, light settings): 66 s to 2.5 min each on 4 vCPUs, summing to 5.6 min.", "r²SCAN single point, 4 runs (20 atoms, spin-polarised, light settings): from 50 s to 77 s (both of those: 80 k-points) on 16 vCPUs (AMD EPYC), summing to 4.2 min.", "r²SCAN single point with band energies (10 atoms, 480 k-points, bands at 200 k-points, spin-polarised): 35 s on 16 vCPUs (AMD EPYC).", "Together these used 4.1 vCPU-hours."]}}